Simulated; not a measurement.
{"formula": "SrO", "space_group": "Fm-3m", "property": "the elastic constants, and the bulk, shear and Young's moduli", "method": {"name": "small strains, starting from the crystal as relaxed in r²SCAN", "program": "our DFT code", "run_in": "r²SCAN", "as_run": ["Our DFT code strained the relaxed crystal, in r²SCAN."], "in_general": "The cell is strained slightly along each independent direction, its atoms are relaxed, and the elastic constants are read from the stresses, in the ground state's own method and magnetic order. The moduli are Hill's means for a dense polycrystal at 0 K. They say how a perfect crystal gives at first, and nothing of when it yields or breaks. Our DFT code, VASP or ABINIT gives the forces and stresses, and our own scripts fit the constants to them. Outside our DFT code they also relax the atoms, and they correct VASP's stress for its cutoff."}, "notes": ["Our DFT code strained the relaxed crystal, in r²SCAN."], "values": {"bulk_modulus_in_GPa": 94, "shear_modulus_in_GPa": 60, "Young's_modulus_in_GPa": 148}, "structure": {"cell": {"a": 5.16}, "sites": [["Sr", "4a", 0, 0, 0], ["O", "4b", 0.5, 0.5, 0.5]], "relaxed_in": "r²SCAN", "starting_structure": "a measured one from the Crystallography Open Database"}, "notes_on_the_results": {"notes": ["Elastic constants in GPa (atoms relaxed under strains of about 1%): C₁₁ = 184, C₁₂ = 48.9, C₄₄ = 55.4.", "A polycrystal, by Hill's mean: bulk modulus 93.8 GPa, shear modulus 59.9 GPa, Young's modulus 148 GPa, Poisson's ratio 0.24."]}, "run_times": {"this_calculation": ["Our DFT code, r²SCAN relaxation in a fixed cell for the elastic constants, 2 runs (2 atoms, 8×8×8 k-mesh, 1 step): 2 to 3 s each on 4 vCPUs (Intel Xeon)."]}}